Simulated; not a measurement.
{"formula": "Cd2PuO5", "space_group": "Cmcm", "property": "relaxed structure and formation energy", "method": {"name": "r²SCAN+U (U = 1 eV on Pu)", "program": "dft", "known_error": "On 18 oxides and halides of Np and Pu in our tests, each left out of the fit of its elements' energies, it missed measured formation enthalpies by 0.04 eV per atom on average, but, partly against estimated enthalpies, it put some halides 0.05 to 0.27 too low."}, "notes": ["A learned potential took the relaxation's first steps, and DFT finished it. No distortion of lower symmetry was looked for, except any that an order of spins or orbitals brings, so the crystal may be unstable against one.", "The values with spin–orbit coupling rest on a further run, with no atom moved and the spins started along c. All the others leave it out.", "The hull is built from a list of measured and predicted phases of these elements, in the same method. Most of those were relaxed by a learned potential and then loosely by DFT, which in a few left the potential's cell as it was.", "The energies of the metals with a U, and of O₂, F₂ and Cl₂, each have a shift that is fitted to measured formation enthalpies.", "The density takes Pu's mass number as 244.", "A label such as O1 counts that element's sites, in the structure's order.", "The formation energy is relative to hcp Cd, Pu's fitted energy and O₂'s fitted energy.", "Our list of phases has no other structure of this formula, so none was compared.", "The moments on plutonium are the spins alone, without the orbital moment, which opposes the spin and is usually as large or larger. The real moments on plutonium, and their order, may be quite different, or they may vanish.", "Plutonium has no stable isotope, so this crystal is radioactive.", "Its gap is called direct or indirect in the zone of the magnetic cell, which is twice as large as the crystal's primitive cell and folds its bands.", "The formation energy isn't corrected for spin–orbit coupling.", "In our tests on NpO₂ and PuO₂, the gap in r²SCAN+U was 0.9 to 1.4 eV too narrow (against the measured gaps in McCleskey et al., J. Appl. Phys. 113, 013515, 2013).", "r²SCAN+U can choose the wrong magnetic order, or give one to a crystal that really has none."], "caution": "Some of these results are doubtful; see the notes after them.", "structure": {"cell": {"a": 4.325, "b": 10.953, "c": 10.678}, "sites": [["Cd", "8f", 0, 0.146, 0.0725], ["Pu", "4c", 0, 0.8231, 0.25], ["O", "4c", 0, 0.288, 0.25], ["O", "8f", 0, 0.0505, 0.6199], ["O", "8f", 0, 0.299, 0.6002]], "relaxed_in": "r²SCAN+U (U = 1 eV on Pu)", "before_relaxation": {"source": "a calculated one from the Alexandria database", "space_group": "Cmcm", "cell": {"a": 4.149, "b": 11.508, "c": 11.064}, "sites": [["Cd", "8f", 0, 0.1418, 0.0608], ["Pu", "4c", 0, 0.8348, 0.25], ["O", "4c", 0, 0.3184, 0.25], ["O", "8f", 0, 0.042, 0.6226], ["O", "8f", 0, 0.2888, 0.6044]]}}, "values": {"formation_energy_eV_per_atom": -1.889, "energy_above_hull_meV_per_atom": 131, "band_gap_eV": 1.22, "gap_is_direct": false, "least_direct_gap_eV": 1.39, "density_g_per_cm3": 7.21, "volume_Å3_per_atom": 15.8, "magnetic_order": "antiferromagnetic", "kind_of_order_is_decided_in_this_method": true, "net_moment_μB_per_formula_unit": 0.0, "band_gap_with_spin_orbit_eV": 1.17, "dimensions_of_bonding": 3, "is_polar": false, "nearest_neighbours_Å": {"Pu–O": 1.96, "Cd–O": 2.21}, "neighbours": {"Cd": "6 O at 2.21 to 2.49 Å", "Pu": "6 O (2 at 1.96, 2 at 2.09 and 2 at 2.20 Å) [PuO₆ octahedron, uneven bonds, angles 84 to 100°]", "O1": "2 Pu at 2.20 Å (160° apart) and 2 Cd at 2.45 Å", "O2": "1 Pu at 1.96 Å and 2 Cd at 2.21 and 2.31 Å", "O3": "1 Pu at 2.09 Å and 3 Cd (2 at 2.26 and 1 at 2.49 Å)"}, "shortest_distances_of_other_pairs_Å": {"Cd–Pu": 3.46, "Cd–Cd": 3.5}, "lowest_mixture_of_other_formulas": [{"formula": "CdO", "space_group": "Fm-3m", "share_of_atoms": 0.5, "formation_energy_eV_per_atom": -1.331, "structure_is_from": "the Materials Project"}, {"formula": "PuO2", "space_group": "Fm-3m", "share_of_atoms": 0.375, "formation_energy_eV_per_atom": -3.613, "structure_is_from": "the Materials Project"}, {"formula": "O2", "share_of_atoms": 0.125}], "energy_above_that_mixture_meV_per_atom": 131}, "notes_on_the_results": {"notes": ["Through its 6 O, Cd shares edges with 3 Cd and 3 Pu, and corners with 3 Cd (Cd–O–Cd 101 to 146°) and 1 Pu. Through its 6 O, Pu shares edges with 6 Cd, and corners with 2 Cd and 2 Pu (Pu–O–Pu 160°).", "Occupations of the f shells' natural orbitals, out of 1 for each spin, with U = 1 eV on Pu: Pu, majority 0.99, 0.98, 0.54, 0.49, 0.26, 0.23, 0.17 and minority 0.30, 0.29, 0.18, 0.15, 0.13, 0.08, 0.01. These 5f orbitals are found without spin–orbit coupling, which would mix them, so the real states are combinations of them.", "The electrons with a U may settle in several states, and this is the lowest that a search found in this cell.", "A run with spin–orbit coupling can settle in several states, so it was started both afresh and from the saved density of a run without the coupling. A further start, from very small moments on Pu, ended 37 meV per Pu atom below the lower of those, which had a gap of 0.92 eV. So that further start gives the values with the coupling. These starts can't rule out a still lower state. Each run that read the density was on the DFT code, and its time includes a repeat of the run that saved it."]}, "run_times": {"relaxation_and_ground_state": ["The learned potential PET-OMat, first guess at the structure, which DFT may not use (16 atoms): 9 s on 4 vCPUs (AMD EPYC).", "r²SCAN+U single point, 16 runs: from 10 s (16 atoms, 24 k-points, light settings) to 2.8 min (32 atoms, 12 k-points, spin-polarised, light settings) on 4 vCPUs (Intel Xeon), summing to 16 min.", "r²SCAN+U single point, 6 runs (spin-polarised): from 18 s (32 atoms, 15 k-points, light settings) to 2.2 min (16 atoms, 48 k-points) on 16 vCPUs (Intel Xeon), summing to 4.9 min.", "r²SCAN+U search for the lowest filling of the orbitals, 2 runs (spin-polarised, light settings): 19 s (16 atoms, 12 k-points) and 55 s (32 atoms, 6 k-points) on 4 vCPUs (Intel Xeon).", "r²SCAN+U relaxation (16 atoms, 80 k-points, spin-polarised, 10 steps): 64 s on 16 vCPUs (AMD EPYC).", "r²SCAN+U single point with band energies, 4 runs (32 atoms, spin-polarised): from 47 s (90 k-points, bands at 59 k-points) to 87 s (90 k-points, bands at 26 k-points) on 16 vCPUs, summing to 4.2 min.", "r²SCAN+U+SOC single point with band energies, 3 runs (32 atoms, 12 k-points, bands at 15 k-points): 6.0 to 29 min each on 16 vCPUs, summing to 44 min.", "Together these used 16 vCPU-hours."]}}